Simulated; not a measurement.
{"formula": "NiWO4", "space_group": "P2/c", "property": "the electronic and static permittivities, Born charges and optical vibrations at Γ", "method": {"name": "the dielectric response, starting from the crystal as relaxed in B3LYP", "program": "our DFT code", "run_in": "B3LYP", "as_run": ["Our DFT code calculated the response to a field and the vibrations at Γ by perturbation theory in B3LYP, for the relaxed crystal, in its magnetic order. The force constants come from a coarser k-mesh than usual, on which soft polar vibrations come out too soft."], "by_quantity": ["birefringence: B3LYP, of the electrons alone, at long wavelengths; in size", "refractive index: B3LYP, of the electrons alone, at long wavelengths"], "in_general": "Perturbation theory gives the electronic permittivity and, except in most magnets, the Born charges. Where it can't take the ground state's functional, another stands in. Harmonic vibrations give the ions' part. Against measurements, r²SCAN's electronic permittivity was typically 5% off (HSE06's 2%), at worst 31% high or 66% low, and the top frequency 3%. Across 120 crystals, r²SCAN's static permittivity was typically 4% off below 20, and 21% above. Our DFT code gives the electrons' response and force constants. A repeat uses VASP. Our own scripts take slopes where runs give only forces or Berry phases, impose symmetry and sum rules, find the modes, and apply Gonze and Lee's formulas."}, "notes": ["Our DFT code calculated the response to a field and the vibrations at Γ by perturbation theory in B3LYP, for the relaxed crystal, in its magnetic order. The force constants come from a coarser k-mesh than usual, on which soft polar vibrations come out too soft."], "values": {"electronic_permittivity": 5.01, "static_permittivity": 15.8, "refractive_index": 2.239, "birefringence": 0.129, "lowest_optical_vibration_at_Γ_in_cm⁻¹": 92, "highest_vibration_at_Γ_without_the_longitudinal_shift_in_cm⁻¹": 889, "highest_vibration_at_Γ_with_the_longitudinal_shift_in_cm⁻¹": 895}, "structure": {"cell": {"a": 4.646, "b": 5.733, "c": 4.952, "beta": 90.07}, "sites": [["Ni", "2e", 0, 0.1592, 0.25], ["W", "2f", 0.5, 0.6797, 0.25], ["O", "4g", 0.2429, 0.1251, 0.5983], ["O", "4g", 0.2832, 0.3911, 0.0665]], "relaxed_in": "B3LYP", "starting_structure": "a measured one from the Crystallography Open Database"}, "notes_on_the_results": {"notes": ["Electronic permittivity ε∞, with the ions held: 4.77 along b, and from 4.93 to 5.34 in the plane of a and c, with a mean of 5.01. Well below the gap and above the vibrations, the mean gives a refractive index of 2.239, and the birefringence is 0.129.", "Born charges in e, as means over directions: Ni +2.67 (principal values +2.38, +2.51 and +3.13), W +6.58 (principal values +5.62, +6.22 and +7.89), O1 −2.22 (principal values −4.32, −1.43 and −0.92), O2 −2.40 (principal values −3.87, −2.35 and −0.99).", "Static permittivity, with the ions free and the cell held: 13.1 along b, and from 13.7 to 20.7 in the plane of a and c, with a mean of 15.8. Of the 10.8 that the ions add to the mean, 2.03 comes from the vibration at 261 cm⁻¹ (kinetic energy 83% O and 11% W), 2.02 from that at 275 cm⁻¹ (72% O and 27% Ni) and 1.18 from that at 206 cm⁻¹ (70% Ni, 17% O and 13% W). The lowest vibration that adds 0.1 or more is at 180 cm⁻¹ (48% Ni, 28% O and 24% W), and adds 0.33. The polar vibrations' mean frequency, weighted by what each adds and taken over inverse squares, is 283 cm⁻¹.", "Optical vibrations at Γ, without the longitudinal shift, run from 92 to 889 cm⁻¹, and number 33. The lowest one's kinetic energy is 86% W, and the highest one's 97% O. With the field that a long polar wave brings, the highest frequency in any direction is 895 cm⁻¹."]}, "run_times": {"this_calculation": ["Our DFT code, B3LYP DFPT Γ-point phonons with their ground state (24 atoms, 18 k-points, spin-polarised): 75 min on 32 vCPUs (Intel Xeon).", "Our DFT code, B3LYP single point (24 atoms, 18 k-points, spin-polarised): 3.5 min on 16 vCPUs (Intel Xeon).", "Our DFT code, B3LYP DFPT permittivity and Born charges with their ground state (24 atoms, 18 k-points, spin-polarised): 11 min on 32 vCPUs (AMD EPYC).", "Together these used 47 vCPU-hours."]}}